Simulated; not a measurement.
{"formula": "ScSb3Te6", "space_group": "R-3m", "property": "orbital make-up of the electronic states", "method": {"name": "r²SCAN+rVV10, with Löwdin's projections of the states", "program": "our DFT code", "known_error": "In our tests on 61 crystals, our DFT code and VASP agreed within 0.05 eV on a centre and 1 point on a share nine times in ten, but another choice of orbitals often changes a share by 10 to 60% of itself, and typically moves a centre by 0.1 eV, or by 0.3 for an early metal's d and 0.7 for a metal's p."}, "notes": ["Our DFT code projects the states on free atoms' orbitals, made orthogonal by Löwdin's method, and our own script averages over energy, so counts and shares are approximate.", "A shell's centre is the mean energy of the middle 80% of its filled states, over all its element's atoms, and its marks are the means around their 10% and 90% points. Its count includes its share of the bonds, so a formally empty shell has one too.", "Energies are from the valence-band top, and states are counted down to −17 eV. A shell may have gaps between its marks, so its centre is a mean and needn't be a level. Weight in a distant band can pull a mark far out, and the centre too.", "The shares of the highest filled and the lowest empty state are means over any states that are degenerate with them. Those within 0.3 eV can differ, since a flatter band nearby can outweigh that state.", "The rest of the states lies in shells that aren't named, such as most elements' outer s, or in no orbital, as between the atoms. Most metals' empty p shells aren't projected on, so their neighbours' counts and shares take in part of that weight.", "The d shell of Sc is wide enough to take in part of the neighbours' states, so its weight in the filled states can be too high.", "These states are calculated without spin–orbit coupling, which would split Sb 5p and Te 5p.", "The remaining notes are on the crystal's structure and ground state.", "Without spin–orbit coupling, a narrow gap in r²SCAN+rVV10 of a compound of Sb, Te, Hg or Tl can be too wide as well as too narrow."], "structure": {"cell": {"a": 8.486, "c": 31.159}, "sites": [["Sc", "6c", 0, 0, 0.3897], ["Sb", "18h", 0.166, 0.834, 0.9348], ["Te", "3a", 0, 0, 0], ["Te", "6c", 0, 0, 0.2133], ["Te", "9e", 0.5, 0, 0], ["Te", "18h", 0.1575, 0.8425, 0.5524]], "relaxed_in": "r²SCAN+rVV10", "starting_structure": "an ordered model of a disordered alloy, made by putting other elements into a structure from the Materials Project or the Crystallography Open Database and relaxing it with the learned potential PET-OMat"}, "values": {"filled_shells": {"Sc 3d": {"electrons_per_atom": 1.6, "centre_eV": -2.17, "lower_mark_eV": null, "upper_mark_eV": -0.6}, "Sb 5s": {"electrons_per_atom": 1.9, "centre_eV": -8.78, "lower_mark_eV": -12.3, "upper_mark_eV": -1.7}, "Sb 5p": {"electrons_per_atom": 2.7, "centre_eV": null, "lower_mark_eV": null, "upper_mark_eV": -1.8}, "Te 5s": {"electrons_per_atom": 1.9, "centre_eV": -10.97, "lower_mark_eV": -12.3, "upper_mark_eV": -7.1}, "Te 5p": {"electrons_per_atom": 4.4, "centre_eV": -2.46, "lower_mark_eV": -5.2, "upper_mark_eV": -0.7}}, "shares_within_0.3_eV_of_the_valence_band_top_percent": {"Te 5p": 72, "Sb 5s": 14, "Sc 3d": 6, "Sb 5p": 4, "Te 5s": 1, "the rest": 3}, "shares_within_0.3_eV_of_the_conduction_band_bottom_percent": {"Sc 3d": 49, "Sb 5p": 30, "Te 5p": 10, "Te 5s": 3, "Sb 5s": 1, "the rest": 7}, "shares_of_the_highest_filled_state_percent": {"Te 5p": 70, "Sb 5s": 16, "Sc 3d": 7, "Sb 5p": 2, "the rest": 4}, "shares_of_the_lowest_empty_state_percent": {"Sc 3d": 46, "Sb 5p": 33, "Te 5p": 9, "Sb 5s": 1, "Te 5s": 1, "the rest": 8}}, "ground_state": {"method": "r²SCAN+rVV10", "program": "our DFT code", "energy_above_hull_meV_per_atom": 8, "magnetic_order": "none"}, "notes_on_the_results": {"notes": ["Part of Sb 5p lies far down, among the s bands, which pull its lower mark down to −9.4 eV, and can pull its centre too, which comes out at −3.88 eV, so neither is given as a value.", "Part of Sc 3d lies far down, among the s bands, which pull its lower mark down to −7.0 eV, so that isn't given as a value."]}, "run_times": {"this_property": ["Our DFT code, r²SCAN+rVV10 single point with density of states (20 atoms, 4×4×4 k-mesh, 8×8×8 k-mesh for the density of states): 43 s on 16 vCPUs (AMD EPYC)."]}}